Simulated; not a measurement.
{"formula": "As2SeS2", "space_group": "P2_1/c", "property": "lattice thermal conductivity", "of": {"temperature_K": 600}, "method": {"name": "the phonons' Boltzmann equation with three-phonon, four-phonon and isotope scattering, and wave-like tunnelling between branches, on forces from r²SCAN+rVV10", "program": "The DFT code, phono3py 4.13 and FourPhonon 1.3, with our own scripts for the force constants", "known_error": "Our test against measurement left out runs that failed such a check."}, "notes": ["Se and S are ordered here on sites with like surroundings, over which a real sample may mix them at random. The conductivity is the ordered model's. Scattering by disorder is left out, so the disordered alloy's may be several times lower, above all where it mixes unlike masses.", "An element's sites are numbered in the order in which the structure lists them.", "Wavevectors q are in the reciprocal axes of the conventional cell.", "The remaining notes are on the crystal's structure and ground state.", "The gap in r²SCAN+rVV10 is typically 20 to 30% too narrow, by our tests."], "caution": "Some of these results are doubtful; see the notes after them.", "values": {"conductivity_W_per_m_K": null}, "structure": {"cell": {"a": 4.483, "b": 9.458, "c": 11.921, "beta": 107.48}, "sites": [["As", "4e", 0.053, 0.1288, 0.2785], ["As", "4e", 0.2881, 0.673, 0.9833], ["Se", "4e", 0.1802, 0.0825, 0.6633], ["S", "4e", 0.0602, 0.7044, 0.5987], ["S", "4e", 0.3688, 0.6313, 0.3831]], "relaxed_in": "r²SCAN+rVV10", "starting_structure": "a calculated one from the Alexandria database"}, "ground_state": {"method": "r²SCAN+rVV10", "program": "dft", "energy_above_hull_meV_per_atom": 20, "magnetic_order": "none"}, "notes_on_the_results": {"notes": ["The conductivity isn't settled, since much of the heat would pass by tunnelling between modes, which this method overestimates in a crystal of weakly bound layers, chains or molecules.", "The solution itself came to 0.78 W/(m K), as a mean over directions. That and the figures below may be far off, and count as no values. The force constants were fitted to the forces in 70 randomly displaced supercells, with Born charges found by perturbation theory with r²SCAN.", "By direction, the solution came to 0.44 W/(m K) along a, 0.72 along b and 1.23 along c, and its principal values are 0.38, 0.72 and 1.23. The lowest lies 2° from the normal to b and c. The lowest isn't settled, since much of it is tunnelling between modes, which this method overestimates across weakly bound layers or chains.", "The heat capacity is 1.68 MJ/(m³ K). In displacements as large as classical thermal motion's, the cubic forces are 24% of the harmonic ones. The strongest bonds set that figure, which says little of a loosely held atom. Over all the modes, most of which carry little heat, the phonons' widths are on average 4.2% of their frequencies, and would be 2.7% without four-phonon scattering. Four-phonon collisions make 16% of the scattering of those that carry the heat.", "Half of the heat is carried by phonons below 30 cm⁻¹, and nine tenths below 102, in a spectrum that reaches 373 and whose widest gap runs from 259 to 288. Half is carried by free paths of over 14 nm, in modes that hold 0.63% of the heat capacity. Half is carried by phonons that are faster than 1.8 km/s, and half by those that live longer than 7.1 ps. These medians follow whichever modes still carry the heat, so more scattering can raise them.", "By frequency, in steps of 20 cm⁻¹ from zero, the shares of the heat are 24, 44, 13, 5, 3, 2, 1, 1 and 1%, with 5% above 180. By branch, counted from the lowest at each wavevector, the first 6 carry 19, 25, 25, 4, 2 and 1%, and the other 54 together 23%.", "These are the 8 modes with the largest shares of the heat on this mesh of 325 wavevectors, each with its number of equivalent wavevectors, its frequency, speed and lifetime, and their joint share: branch 3 at q = (0, 0, 1/5), ×2, 23 cm⁻¹, 3.8 km/s, 23 ps, 4.5%; branch 3 at q = (1/13, 0, −1/5), ×2, 26 cm⁻¹, 3.8 km/s, 14 ps, 2.9%; branch 2 at q = (1/13, 0, 0), ×2, 11 cm⁻¹, 2.8 km/s, 25 ps, 2.7%; branch 3 at q = (0, 1/5, 1/5), ×4, 34 cm⁻¹, 3.4 km/s, 8.1 ps, 2.6%; branch 2 at q = (0, 0, 1/5), ×2, 15 cm⁻¹, 2.5 km/s, 27 ps, 2.4%; branch 3 at q = (1/13, 0, 0), ×2, 15 cm⁻¹, 3.0 km/s, 16 ps, 2.1%; branch 3 at q = (0, 1/5, 0), ×2, 21 cm⁻¹, 2.8 km/s, 13 ps, 2.0%; branch 2 at q = (0, 1/5, 0), ×2, 19 cm⁻¹, 2.6 km/s, 15 ps, 1.9%. The modes nearest Γ also stand for the longer waves that the mesh misses, so their shares, and those of the lowest frequencies, depend on the mesh. The four-phonon rates are sampled at random, so the lifetime and share of a mode that is scattered mostly that way can be far off.", "It would be 18% higher without four-phonon scattering, the same with one isotope of each element, and the same by relaxation times. Tunnelling between modes gives 21% of it, or 0.16 W/(m K), which is left out of the shares of the heat above. Our own correction for the longest sound waves, which phono3py's mesh samples poorly, gives 13% of the conductivity. In grains of 100 nm, whose walls scatter every phonon, it is 0.66 W/(m K), or 85% as much. Of the heat in those grains, tunnelling aside, half is carried below 34 cm⁻¹ and nine tenths below 125, and the lowest three branches carry 64%. Tunnelling isn't calculated again for the mean values without four-phonon scattering, with one isotope of each element and in grains, but is held at 0.16 W/(m K).", "By the fitted force constants, the lowest optical mode at Γ is 45 cm⁻¹, with 53% of its kinetic energy on As (39% on As1 and 15% on As2), 25% on Se and 22% on S (14% on S1); and the lowest mode of the waves that double the cell, at q = (0, 1/2, 0), is 28 cm⁻¹, moving the atoms mostly along a, with 51% of its kinetic energy on As (31% on As2 and 20% on As1), 29% on Se and 20% on S (11% on S1). Under 40 cm⁻¹ the fit can be off by tens of cm⁻¹, and can hide a weak instability.", "At 600 K its phonons are strongly damped. Heat then also shifts their frequencies, which is left out, and can change the value by a third or more.", "A separate calculation of its harmonic spectrum, by frozen waves, found no imaginary mode at its own wavevectors.", "The remaining notes are on the crystal's structure and ground state.", "The crystal lies 20 meV per atom above another structure of this formula, one from our own calculations in space group P2_1/c too but with its atoms arranged differently."]}, "run_times": {"this_property": ["Drawing of randomly displaced supercells: 1 s on 4 vCPUs (Intel Xeon).", "r²SCAN+rVV10 single point, 74 runs: from 19 s (80 atoms, 4 k-points) to 67 s (100 atoms, 8 k-points) on 16 vCPUs (AMD EPYC), summing to 42 min.", "r²SCAN DFPT permittivity and Born charges with their ground state (20 atoms, 48 k-points, further k-points of its own for the field's response): 6 s on one H100 GPU.", "phono3py and FourPhonon, phonon Boltzmann transport with three-phonon scattering and randomly sampled four-phonon processes, after a fit of force constants to given forces (20 atoms, 325 three-phonon q-points): 5.6 min on 16 vCPUs (AMD EPYC).", "Together these used 13 vCPU-hours and 6 s of an H100."]}}